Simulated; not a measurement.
{"series": "Hf0.5Zr0.5O2 with 2 Lu on cation sites and 1 anion vacancy, in a cell of 32 formula units, as a (111) film", "what_changes": "the strain", "about": "These values are gathered from the members' own records, and the series may have further members that aren't given here. A pair of members is compared in the methods that have both. The methods disagree on it if two put it in opposite orders, each by more than any stated margin, and it's otherwise too close to tell if one is within that margin. Signs are counted likewise. A percentage is null where the mean size is within the margin. Agreement between methods doesn't show that they're right.", "quantities": [{"quantity": "the monoclinic (P2₁/c) phase's energy over that of the polar phase in the film's named orientation, in meV per formula unit"}, {"quantity": "the tetragonal (P4₂/nmc) phase's energy over that of the polar phase in the film's named orientation, in meV per formula unit"}, {"quantity": "the best-oriented polar phase's energy over that of the polar phase in the film's named orientation, in meV per formula unit"}, {"quantity": "the polar phase's gap, in eV", "methods_and_checks": ["DFT, from structures that the learned potential PET-MAD proposed. Each semilocal functional has its own relaxations, and any other method is a single point on those of r²SCAN+rVV10. A film is a bulk cell, strained from its own composition's stress-free polar phase. The gap counts a defect's level. The nearest checks against measurements follow. The HSE06 gap, against a film of Hf0.5Zr0.5O2: 6% too high on 1 value (mark 10%). This met our marks."], "agreement": {"margin": 0.03, "all methods": {"on_each_pair's_order": {"agree": 2, "disagree": 0, "too_close_to_tell": 1}}, "r²SCAN against r²SCAN+rVV10": {"on_each_pair's_order": {"agree": 2, "disagree": 0, "too_close_to_tell": 1}, "mean_difference": 0.0867, "mean_absolute_difference_as_percent_of_the_mean_size": 2.3}, "PBEsol against r²SCAN+rVV10": {"on_each_pair's_order": {"agree": 2, "disagree": 0, "too_close_to_tell": 1}, "mean_difference": -0.393, "mean_absolute_difference_as_percent_of_the_mean_size": 10.4}, "LDA against r²SCAN+rVV10": {"on_each_pair's_order": {"agree": 2, "disagree": 0, "too_close_to_tell": 1}, "mean_difference": -0.433, "mean_absolute_difference_as_percent_of_the_mean_size": 11.4}, "HSE06 against r²SCAN+rVV10": {"on_each_pair's_order": {"agree": 2, "disagree": 0, "too_close_to_tell": 1}, "mean_difference": 1.14, "mean_absolute_difference_as_percent_of_the_mean_size": 29.9}}}, {"quantity": "the barrier to uniform reversal by the tetragonal structure, in meV per formula unit"}, {"quantity": "the barrier to uniform reversal across the cation planes, in meV per formula unit"}, {"quantity": "the barrier on the lowest free path found, in meV per formula unit"}, {"quantity": "the polarisation that reverses by the tetragonal structure, in μC/cm²", "methods_and_checks": ["DFT, from structures that the learned potential PET-MAD proposed. Each semilocal functional has its own relaxations, and any other method is a single point on those of r²SCAN+rVV10. A film is a bulk cell, strained from its own composition's stress-free polar phase. The nearest checks against measurements follow, for r²SCAN+rVV10. The polarisation by the tetragonal route, against spontaneous ones inferred from Y-doped HfO2 films: 12% off on 3 values (mark 20%). This met our marks. That polarisation, against √3 times the remanent one of (111) HfO2 films with Ce, Y or Zr: 2.1 times as large on 5 values (mark 20%); the changes are 46% off; 2 of 2 go the right way. This missed our marks. A remanent value counts only the part of a film that is polar and switches."], "agreement": {"margin": 0.3, "all methods": {"on_each_pair's_order": {"agree": 3, "disagree": 0}}, "r²SCAN against r²SCAN+rVV10": {"on_each_pair's_order": {"agree": 3, "disagree": 0}, "mean_difference": -1.87, "mean_absolute_difference_as_percent_of_the_mean_size": 3.8}, "PBEsol against r²SCAN+rVV10": {"on_each_pair's_order": {"agree": 3, "disagree": 0}, "mean_difference": 0.567, "mean_absolute_difference_as_percent_of_the_mean_size": 1.2}, "LDA against r²SCAN+rVV10": {"on_each_pair's_order": {"agree": 3, "disagree": 0}, "mean_difference": 2.47, "mean_absolute_difference_as_percent_of_the_mean_size": 5.1}}}, {"quantity": "the polarisation that reverses across the cation planes, in μC/cm²", "methods_and_checks": ["DFT, from structures that the learned potential PET-MAD proposed. Each semilocal functional has its own relaxations, and any other method is a single point on those of r²SCAN+rVV10. A film is a bulk cell, strained from its own composition's stress-free polar phase. The nearest checks against measurements follow, for r²SCAN+rVV10. The polarisation by the tetragonal route, against spontaneous ones inferred from Y-doped HfO2 films: 12% off on 3 values (mark 20%). This met our marks. That polarisation, against √3 times the remanent one of (111) HfO2 films with Ce, Y or Zr: 2.1 times as large on 5 values (mark 20%); the changes are 46% off; 2 of 2 go the right way. This missed our marks. A remanent value counts only the part of a film that is polar and switches."], "agreement": {"margin": 0.3, "all methods": {"on_each_pair's_order": {"agree": 3, "disagree": 0}}, "r²SCAN against r²SCAN+rVV10": {"on_each_pair's_order": {"agree": 3, "disagree": 0}, "mean_difference": 1.27, "mean_absolute_difference_as_percent_of_the_mean_size": 1.9}, "PBEsol against r²SCAN+rVV10": {"on_each_pair's_order": {"agree": 3, "disagree": 0}, "mean_difference": -0.167, "mean_absolute_difference_as_percent_of_the_mean_size": 0.2}, "LDA against r²SCAN+rVV10": {"on_each_pair's_order": {"agree": 3, "disagree": 0}, "mean_difference": -0.167, "mean_absolute_difference_as_percent_of_the_mean_size": 0.3}}}]}